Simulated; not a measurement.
{"material": "Im-3m Cr(111) on P6₃/mmc Ti₂AlC(0001)", "family": "joints between two conductors", "design": {"substrate": "Ti2AlC", "film": "Cr", "fit": 1}, "method": "One abrupt interface between two stoichiometric slabs in vacuum, at 0 K, with the film strained to the substrate. Indices are on the axes of each space group's standard setting. Each crystal was relaxed beforehand in r²SCAN+rVV10 in VASP. The learned potential PET-MAD ranked its faces and endings, and with D3 chose the arrangement, and but for magnetic metals and some other magnets set the film's thinning and inner displacements and each slab's far face, which DFT holds as they are. On earlier builds of our DFT code (PAW, 480 eV, dipole correction), r²SCAN+rVV10 first relaxed up to 6 Å on each side of the interface, and the same atoms of each slab alone, for up to three pairs of endings. The values are those of the pair with the highest work of separation less the cost of its two cuts, which is the potential's less what the bare slabs gain in DFT.", "check_against_measurements": {"summary": "The works were compared with published values for 30 pairs. The 6 pairs of solid elements, whose values rest on estimated surface energies, were 0.27 J/m² off (root mean square), but the 24 of a metal on a carbide, nitride or boride, mostly measured as liquid drops and then raised by 28% (the median by which the solid metals' calculated surface energies exceed their liquids' measured surface tensions), were 1.3 J/m² too high on average, and their differences hardly beat predicting none (1.15 against 1.26 J/m²). The work functions of 41 faces, nearly all of elements, were 0.31 eV off, and 0.11 eV too low on average. Works between other compounds, and the distance, are unchecked. About a fifth of the library was added after this comparison: most of its magnets, ordered alloys and semimetals, every crystal of over 24 atoms, and those with Pr, Nd or a noble gas.", "properties": {"work of separation": {"bar": "missed, with an error in a change of 1.18 J/m², against a bar of 0.45 and 1.44 for predicting no change", "least_change_taken_as_resolved": "1.45 J/m²"}, "contact potential": {"bar": "missed, with an error in a change of 0.41 eV, against a bar of 0.30 and 0.82 for predicting no change", "least_change_taken_as_resolved": "0.45 eV"}}}, "warnings": ["r²SCAN makes chromium's moments several times too large, and its real order is a spin-density wave, so these values needn't be real chromium's.", "Chromium's calculated lattice constant is 2.3% over the measured one, so the strains aren't real chromium's.", "Nothing tests how far the two crystals would react in time, or whether this interface could be grown. Other faces, endings or oxygen contents can give very different values."], "caution": "Some of these results are doubtful; see the notes after them.", "substrate": {"formula": "Ti2AlC", "space_group": "P6_3/mmc", "lattice_lengths_A": [3.052, 3.052, 13.682], "face": "(0001)", "cells_in_the_ending": 1, "outer_planes_before_relaxing": "Al, Ti at 2.3 Å", "on_the_relaxed_bare_face": "each element's outermost atom lies at a depth of 0.0 Å for Al, 2.2 Å for Ti and 3.4 Å for C", "bare_work_function_eV": null}, "film": {"formula": "Cr", "space_group": "Im-3m", "lattice_lengths_A": [2.951, 2.951, 2.951], "face": "(111)", "cells_in_the_ending": 1, "outer_planes_before_relaxing": "Cr, Cr at 0.9 Å, Cr at 1.7 Å, Cr at 2.6 Å", "space_group_note": "The group is that without the spins. The cell was relaxed in a magnetic order of lower symmetry.", "note": "The lattice lengths are the unstrained crystal's, and the bare levels the strained film's.", "bare_work_function_eV": 3.66}, "fit": "4 cells of Cr(111) on 7 of Ti₂AlC(0001), with [1-10] along [5-4-10], in 56.5 Å² and 112 atoms; the film is strained by −3.2% and −3.2% in the plane and +3.6% along its normal", "values": {"work_of_separation_J_per_m2": null, "shortest_distance_across_A": 2.5, "contact_potential_eV": null}, "standard_errors": {"work_of_separation_J_per_m2": null, "contact_potential_eV": null, "shortest_distance_across_A": 0.04}, "definitions": {"work_of_separation_J_per_m2": "The energy to part the interface into two relaxed slabs, with the film still strained.", "shortest_distance_across_A": "The shortest distance between an atom of the substrate and one of the film.", "contact_potential_eV": "The film's work function less the substrate's, on the bare faces that join.", "standard_errors": "Rough allowances for tied endings, a field in a slab, charge in r²SCAN's bands or a semimetal's gap on the k-mesh. They aren't statistical, and leave out the method's own error."}, "search": ["Ti₂AlC ends, before relaxing and in one cell of its face, in Al, Ti at 2.3 Å", "Cr ends, before relaxing and in one cell of its face, in Cr, Cr at 0.9 Å, Cr at 1.7 Å, Cr at 2.6 Å", "the potential has no spin, and was given V in place of Cr", "in the search, magnetic Cr kept its bulk's structure throughout"], "other_endings": null, "bonding": "shortest distance across 2.50 Å (Cr–Al, the film's atom first); contacts within 1.17 times their covalent radii and 0.7 Å of both atoms' shortest: Cr–Al 54.9 per nm² at 2.50–3.03 Å", "magnetism": ["bulk Cr is antiferromagnetic, with 2.7 µB on Cr, which came lowest from 3 collinear starts in VASP's r²SCAN before it was relaxed, by 293 meV for each magnetic atom; longer and non-collinear orders weren't tried, and the real crystal's may differ", "in our DFT code, by Hirshfeld's partition and not in VASP's spheres, its magnetic atoms nearest the interface have 2.1 to 2.8 µB on Cr, against 2.9 to 3.1 µB on Cr at the bare face; inside the slab they have 2.2 µB on Cr", "Cr's cells are counted as magnetic ones, and its slab's moments needn't cancel", "with spins started as in the bulk, the joined cell has −3.8 µB, and its parts −0.8"], "moments_of_the_structures_atoms_bohr_magnetons": [-1.09, -0.02, 0.05, 0.01, 0.04, 0.0, 0.14, 0.04, -1.09, -0.02, 0.05, 0.01, 0.04, 0.0, -0.03, 0.04, -1.09, -0.02, 0.05, 0.01, 0.03, 0.0, -0.12, 0.09, -1.09, -0.02, 0.05, 0.01, 0.04, -0.0, -0.12, 0.09, -1.09, -0.02, 0.05, 0.01, 0.03, 0.0, -0.02, 0.01, -1.09, -0.02, 0.05, 0.01, 0.04, -0.0, -0.12, 0.04, -1.09, -0.02, 0.05, 0.01, 0.03, -0.0, -0.02, 0.09, -3.09, 2.97, -2.22, 2.42, -2.24, 2.27, -2.19, 2.17, -2.19, 2.17, -2.19, 2.23, -2.17, 2.7, -3.1, 2.97, -2.22, 2.42, -2.24, 2.27, -2.19, 2.19, -2.19, 2.15, -2.19, 2.23, -2.08, 2.78, -3.09, 2.97, -2.22, 2.42, -2.24, 2.27, -2.19, 2.19, -2.19, 2.17, -2.18, 2.23, -2.17, 2.78, -3.09, 2.97, -2.22, 2.42, -2.24, 2.28, -2.19, 2.19, -2.21, 2.17, -2.19, 2.43, -2.17, 2.79], "structure": {"cell_A": [[-1.526, 7.929, 0.0], [-6.104, -5.286, 0.0], [0.0, 0.0, 38.4]], "symbols": "Ti C Ti Al Ti C Ti Al Ti C Ti Al Ti C Ti Al Ti C Ti Al Ti C Ti Al Ti C Ti Al Ti C Ti Al Ti C Ti Al Ti C Ti Al Ti C Ti Al Ti C Ti Al Ti C Ti Al Ti C Ti Al Cr Cr Cr Cr Cr Cr Cr Cr Cr Cr Cr Cr Cr Cr Cr Cr Cr Cr Cr Cr Cr Cr Cr Cr Cr Cr Cr Cr Cr Cr Cr Cr Cr Cr Cr Cr Cr Cr Cr Cr Cr Cr Cr Cr Cr Cr Cr Cr Cr Cr Cr Cr Cr Cr Cr Cr", "substrate_atoms": 56, "positions_from_the_learned_potential_A": [[-4.58, -0.88, 7.07], [-4.58, -2.65, 8.22], [-3.05, -1.76, 9.37], [-4.58, -0.88, 11.63], [-3.05, -1.76, 13.87], [-4.57, -2.67, 15.01], [-4.58, -0.88, 16.09], [-3.47, -2.06, 18.26], [-6.1, 1.76, 7.07], [-6.1, -0.0, 8.22], [-4.58, 0.88, 9.37], [-6.1, 1.76, 11.63], [-4.59, 0.88, 13.87], [-6.13, -0.0, 15.01], [-6.07, 1.7, 16.26], [-4.1, 0.65, 18.26], [-3.05, 1.76, 7.07], [-3.05, -0.0, 8.22], [-1.52, 0.88, 9.37], [-3.05, 1.76, 11.63], [-1.5, 0.87, 13.91], [-3.04, 0.02, 15.01], [-3.04, 1.8, 16.12], [-1.59, 1.87, 18.72], [-4.58, 4.4, 7.07], [-4.58, 2.64, 8.22], [-3.05, 3.52, 9.37], [-4.58, 4.41, 11.63], [-3.05, 3.52, 13.87], [-4.59, 2.62, 15.02], [-4.55, 4.37, 16.12], [-5.21, 3.09, 18.73], [-6.1, -3.53, 7.07], [-7.63, 2.64, 8.22], [-6.1, 3.52, 9.37], [-6.1, -3.52, 11.63], [-6.13, 3.5, 13.91], [-1.53, 7.93, 15.09], [-6.08, -3.46, 16.25], [-7.62, 2.65, 18.24], [-1.53, 4.4, 7.07], [-1.52, 2.64, 8.22], [-6.1, -1.76, 9.37], [-1.53, 4.41, 11.63], [-6.1, -1.77, 13.87], [-1.51, 2.64, 15.01], [-1.57, 4.39, 16.12], [-6.14, -1.23, 18.26], [-1.53, -0.88, 7.07], [-3.05, 5.28, 8.22], [-1.52, 6.16, 9.37], [-1.53, -0.88, 11.63], [-1.54, 6.19, 13.91], [-3.06, 5.3, 15.02], [-1.6, -0.89, 16.26], [-2.33, 5.63, 18.73], [-6.86, -1.32, 31.33], [-3.04, 3.53, 30.44], [-2.28, 5.73, 29.56], [-6.86, -1.32, 28.68], [-3.04, 3.53, 27.8], [-2.28, 5.73, 26.92], [-6.86, -1.32, 26.03], [-3.04, 3.53, 25.15], [-2.28, 5.73, 24.27], [-6.86, -1.32, 23.39], [-3.04, 3.53, 22.5], [-2.28, 5.73, 21.62], [-6.86, -1.32, 20.74], [-3.04, 3.53, 19.86], [-7.62, 2.65, 31.33], [-2.28, -0.43, 30.44], [-1.52, 1.77, 29.56], [-7.62, 2.65, 28.68], [-2.28, -0.43, 27.8], [-1.52, 1.77, 26.92], [-7.62, 2.65, 26.03], [-2.28, -0.43, 25.15], [-1.52, 1.77, 24.27], [-7.62, 2.65, 23.39], [-2.28, -0.43, 22.5], [-1.52, 1.77, 21.62], [-7.62, 2.65, 20.74], [-2.28, -0.43, 19.86], [-3.81, 1.33, 31.33], [-6.09, 0.89, 30.44], [-5.33, 3.09, 29.56], [-3.81, 1.33, 28.68], [-6.09, 0.89, 27.8], [-5.33, 3.09, 26.92], [-3.81, 1.33, 26.03], [-6.09, 0.89, 25.15], [-5.33, 3.09, 24.27], [-3.81, 1.33, 23.39], [-6.09, 0.89, 22.5], [-5.33, 3.09, 21.62], [-3.81, 1.33, 20.74], [-6.09, 0.89, 19.86], [-4.57, 5.29, 31.33], [-5.33, -3.08, 30.44], [-4.57, -0.88, 29.56], [-4.57, 5.29, 28.68], [-5.33, -3.08, 27.8], [-4.57, -0.88, 26.92], [-4.57, 5.29, 26.03], [-5.33, -3.08, 25.15], [-4.57, -0.88, 24.27], [-4.57, 5.29, 23.39], [-5.33, -3.08, 22.5], [-4.57, -0.88, 21.62], [-4.57, 5.29, 20.74], [-5.33, -3.08, 19.86]], "relaxed_positions_A": [[-4.58, -0.88, 7.07], [-4.58, -2.65, 8.22], [-3.05, -1.76, 9.37], [-4.58, -0.88, 11.63], [-3.05, -1.76, 13.9], [-4.57, -2.66, 15.04], [-4.58, -0.88, 16.13], [-3.5, -2.04, 18.33], [-6.1, 1.76, 7.07], [-6.1, -0.0, 8.22], [-4.58, 0.88, 9.37], [-6.1, 1.76, 11.63], [-4.59, 0.89, 13.89], [-6.13, -0.0, 15.04], [-6.08, 1.72, 16.29], [-4.1, 0.62, 18.33], [-3.05, 1.76, 7.07], [-3.05, -0.0, 8.22], [-1.52, 0.88, 9.37], [-3.05, 1.76, 11.63], [-1.51, 0.88, 13.93], [-3.05, 0.02, 15.04], [-3.06, 1.8, 16.15], [-1.62, 1.91, 18.74], [-4.58, 4.4, 7.07], [-4.58, 2.64, 8.22], [-3.05, 3.52, 9.37], [-4.58, 4.41, 11.63], [-3.06, 3.53, 13.89], [-4.6, 2.63, 15.04], [-4.55, 4.38, 16.15], [-5.17, 3.1, 18.74], [-6.1, -3.53, 7.07], [-7.63, 2.64, 8.22], [-6.1, 3.52, 9.37], [-6.1, -3.52, 11.63], [-6.13, 3.51, 13.93], [-1.53, 7.93, 15.12], [-6.09, -3.47, 16.27], [-7.63, 2.66, 18.33], [-1.53, 4.4, 7.07], [-1.52, 2.64, 8.22], [-6.1, -1.76, 9.37], [-1.53, 4.41, 11.63], [-6.11, -1.77, 13.89], [-1.51, 2.64, 15.04], [-1.56, 4.39, 16.15], [-6.12, -1.22, 18.33], [-1.53, -0.88, 7.07], [-3.05, 5.28, 8.22], [-1.52, 6.16, 9.37], [-1.53, -0.88, 11.63], [-1.53, 6.2, 13.93], [-3.06, 5.31, 15.04], [-1.58, -0.89, 16.28], [-2.35, 5.59, 18.74], [-6.86, -1.31, 31.24], [-3.05, 3.53, 30.35], [-2.28, 5.73, 29.47], [-6.86, -1.31, 28.59], [-3.05, 3.53, 27.71], [-2.28, 5.73, 26.82], [-6.86, -1.31, 25.94], [-3.05, 3.53, 25.1], [-2.28, 5.74, 24.23], [-6.86, -1.31, 23.36], [-3.05, 3.54, 22.52], [-2.28, 5.74, 21.64], [-6.9, -1.31, 20.76], [-3.05, 3.54, 20.01], [-7.63, 2.65, 31.24], [-2.28, -0.43, 30.35], [-1.52, 1.77, 29.47], [-7.63, 2.65, 28.59], [-2.28, -0.43, 27.71], [-1.52, 1.77, 26.82], [-7.63, 2.65, 25.94], [-2.29, -0.43, 25.09], [-1.52, 1.77, 24.23], [-7.63, 2.65, 23.37], [-2.29, -0.43, 22.49], [-1.52, 1.77, 21.64], [-7.63, 2.65, 20.83], [-2.25, -0.42, 19.94], [-3.81, 1.33, 31.24], [-6.1, 0.89, 30.35], [-5.34, 3.09, 29.47], [-3.81, 1.33, 28.59], [-6.1, 0.89, 27.71], [-5.34, 3.09, 26.82], [-3.81, 1.33, 25.94], [-6.1, 0.89, 25.1], [-5.34, 3.09, 24.23], [-3.81, 1.33, 23.36], [-6.09, 0.89, 22.49], [-5.34, 3.1, 21.64], [-3.8, 1.37, 20.76], [-6.13, 0.92, 19.94], [-4.57, 5.29, 31.24], [-5.34, -3.08, 30.35], [-4.57, -0.87, 29.47], [-4.57, 5.29, 28.59], [-5.34, -3.08, 27.71], [-4.57, -0.87, 26.82], [-4.57, 5.29, 25.94], [-5.34, -3.07, 25.09], [-4.57, -0.87, 24.22], [-4.58, 5.3, 23.36], [-5.33, -3.07, 22.49], [-4.57, -0.87, 21.58], [-4.55, 5.27, 20.76], [-5.35, -3.11, 19.94]], "largest_force_eV_per_A": 0.043}, "notes_on_the_results": {"warnings": ["The joined cell has rearranged, moving an atom of Al in Ti₂AlC by 2.2 Å, and another search could end elsewhere.", "Another pair of endings ties with the first, in this ranking or in the potential's alone, so its values could have come first."], "why_null": "Values of bare_work_function_eV, work_of_separation_J_per_m2, contact_potential_eV and other_endings that aren't known to be sound are left out."}, "run_times": ["structure search with the learned potential PET-MAD and D3 (112 atoms): 142 s on 16 vCPUs (AMD EPYC).", "r²SCAN+rVV10 relaxation of a slab in our DFT code (112 atoms): 4,318 s on 16 vCPUs (Intel Xeon).", "r²SCAN+rVV10 single point of a slab in our DFT code, 2 runs (112 atoms): 638 to 949 s each on 60 vCPUs (Intel Xeon).", "r²SCAN+rVV10 relaxation of a slab in our DFT code, 5 runs (56 to 112 atoms): 39 to 4,870 s each on 16 vCPUs (AMD EPYC, Intel Xeon).", "r²SCAN+rVV10 single point of a slab in our DFT code, 3 runs (56 atoms): 57 to 78 s each on 16 vCPUs (AMD EPYC).", "r²SCAN+rVV10 single point of a slab, with spin, in our DFT code, 3 runs (112 atoms): 571 to 1,593 s each on 32 vCPUs (AMD EPYC, Intel Xeon).", "r²SCAN+rVV10 single point of a slab in our DFT code, 2 runs (56 atoms): 125 to 161 s each on 16 vCPUs (Intel Xeon).", "r²SCAN+rVV10 single point of a slab, with spin, in our DFT code (56 atoms): 344 s on 16 vCPUs (Intel Xeon).", "r²SCAN+rVV10 relaxation of a slab in our DFT code, 2 runs (112 atoms): 1,962 to 4,482 s each on 16 vCPUs (Intel Xeon)."]}